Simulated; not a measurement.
{"formula": "Cu2MnGaS4", "space_group": "I-42m", "property": "magnetic moments under pressure", "method": {"name": "r²SCAN, from cells of slightly less and more volume with the shape and atoms relaxed, at 0 K", "program": "dft", "known_error": "In our tests of r²SCAN on three strongly magnetic metals, the net moment's fall with pressure was within 12% of the measured one in two of them, but three times too small in YFe₂, and in 29 crystals whose d ln m/d ln V was 1 or more, another meta-GGA found no magnetic order in half, and typically differed by a factor of two in the rest."}, "notes": ["The remaining notes are on the crystal's structure and ground state.", "Without a U, r²SCAN can turn an insulating sulfide or selenide with moments into a metal, as r²SCAN did GaV₄S₈ in our tests, though most such metals had no gap in HSE06 either.", "r²SCAN can give a metal moments that are too large, or that the real one lacks, and can choose the wrong order."], "caution": "The crystal's structure or ground state is in some doubt; see the notes after the results.", "values": {"log_moment_slope_with_log_volume": 0.59, "hydrostatic_bulk_modulus_GPa": 78.1}, "structure": {"cell": {"a": 5.346, "c": 10.558}, "sites": [["Cu", "4d", 0, 0.5, 0.25], ["Mn", "2a", 0, 0, 0], ["Ga", "2b", 0, 0, 0.5], ["S", "8i", 0.2438, 0.2438, 0.3714]], "relaxed_in": "r²SCAN", "starting_structure": "a calculated one from the Alexandria database"}, "ground_state": {"method": "r²SCAN", "program": "dft", "energy_above_hull_meV_per_atom": 8, "magnetic_order": "ferromagnetic"}, "notes_on_the_results": {"notes": ["With 2% less and more volume (steps of 0.02 in ln V), and the shape and atoms relaxed, in the same magnetic order, the pressure changes by +1.63 and −1.49 GPa, which is a bulk modulus of 78.1 GPa. Each 1% of volume changes a by 0.31% and c by 0.38%.", "The integral of the spin density's size, which is 0.64 μB per atom, changes by −1.19% when squeezed and by +1.16% when stretched, so d ln m/d ln V is 0.59. The net moment doesn't change.", "The remaining notes are on the crystal's structure and ground state.", "The Mn ions lie on a symmetry axis and, by a rough count from the net moment, may have their d level partly filled. Uniform strains that split it led to no clearly lower state, but no run started from a Jahn–Teller distortion that alternates from ion to ion. So r²SCAN could have missed a gap that needs such a distortion, or an order of the orbitals or charges."]}, "run_times": {"this_property": ["r²SCAN relaxation in a fixed cell, 7 runs (8 atoms, 600 k-points, spin-polarised): from 12 s (2 steps) to 28 s (3 steps) on 16 vCPUs (AMD EPYC), summing to 2.2 min."]}}